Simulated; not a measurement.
{"formula": "TiS", "space_group": "I4_1md", "property": "optical response and colour of a metal", "method": {"name": "r²SCAN", "program": "dft", "known_error": "In our tests on 21 metals, its reflectance near 633 nm missed the measured one by 4 percentage points in the median, but by 19 to 28 in copper, TiN and AuAl₂, and in an earlier test by 38 in VN."}, "notes": ["The spectrum is that of independent particles, without local fields or spin–orbit coupling. The free electrons' damping isn't calculated, but taken as 0.1 eV. The transitions between bands are smeared by 0.1 eV, and their lifetimes, which would smooth peaks and dips, are left out.", "A reflectance is a flat surface's at normal incidence, and the colour is that of its mirror reflection in daylight. They and ε are means over polarisations. The film is free-standing and has that mean ε, and the sunlight is AM1.5G. The sphere is far smaller than the wavelength, and a value for a range is a mean over photon energy."], "caution": "Some of these results are doubtful; see the notes after them.", "structure": {"cell": {"a": 3.23, "c": 11.348}, "sites": [["Ti", "4a", 0, 0, 0], ["S", "4a", 0, 0, 0.416]], "relaxed_in": "r²SCAN", "starting_structure": "a calculated one from the Alexandria database"}, "values": {"unscreened_plasma_energy_of_free_electrons_eV": null, "polarisation_of_plasmon_and_onset": "none, as they are those of the mean ε", "lowest_plasmon_eV": null, "interband_onset_eV": null, "reflectance_percent": {"450 nm": 39, "550 nm": 44, "633 nm": 50, "650 nm": 51}, "permittivity_at_633_nm": {"ε1": 2.1, "ε2": 17}, "interband_ε2": {"0.5 eV": 17, "0.75 eV": 34, "1 eV": 44, "1.25 eV": 29, "1.5 eV": 22, "2 eV": 16, "3 eV": 11, "5 eV": 7.4}, "colour_CIELAB": {"L*": 73, "a*": 2, "b*": 5, "C*": 6}, "sunlight_absorbed_by_an_opaque_piece_percent": 49, "daylight_through_a_10_nm_film_percent": 31, "width_of_hyperbolic_range_eV": 0.0, "absorption_of_a_small_sphere_in_water_um2_per_um3": {"400 to 700 nm": 15, "700 to 1350 nm": 4.5}, "mean_interband_ε2_from_800_to_2500_nm": 31}, "ground_state": {"method": "r²SCAN", "program": "dft", "energy_above_hull_meV_per_atom": 9, "magnetic_order": "none"}, "notes_on_the_results": {"notes": ["In this method it is a semimetal, whose few free carriers depend on how the Fermi level is smeared. Their plasma energy comes out about 0.7 eV (0.9 across c and 0.4 along c), which is too rough to count as a value, and the plasmon gets none either.", "Up to 8 eV, the mean ε₂ of the transitions between bands has local peaks of 44 at 1.0 eV and 9.6 at 6.9 eV. It is already over 1 at 0.3 eV, the lowest energy that is looked at, so no onset is given.", "At 633 nm, by axis, ε is −1.3 + 17i across c and 8.8 + 18i along c. Depending on the polarisation, it reflects 52% across c and 47% along c, a contrast of 6 points by the unrounded values.", "Between 0.5 and 5 eV, a small sphere of it in water absorbs with its most prominent peak at 4.86 eV, where its cross-section for each volume is 50 μm² per μm³ and ε is −0.11 + 5.2i for the polarisation that absorbs most. The sphere's plasmon needs ε₁ near −3.5 and a small ε₂.", "From 3.80 eV to 4.87 eV, ε₁ is negative for one polarisation and positive for another, and that is the widest of several such stretches. But to count as hyperbolic it has to be larger in size than ε₂ in both, and no such range is 0.05 eV wide. Within that stretch it comes nearest at 4.29 eV, where ε is 4.5 + 8.6i across c and −3.8 + 7.1i along c.", "The remaining notes are on the crystal's structure and ground state.", "The crystal lies 9 meV per atom above another structure of this formula, one from the Materials Project in space group P-6m2.", "The ground state's bands, in r²SCAN, touch or overlap only slightly, and that functional can close a real gap."]}, "run_times": {"this_property": ["r²SCAN single point with independent-particle optics (4 atoms, 1,125 k-points, 29 empty bands): 9.5 min on 4 vCPUs (AMD EPYC)."]}}